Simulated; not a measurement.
{"formula": "Ba2Nb15O32", "space_group": "R-3", "property": "vacancy", "of": {"defect": "Ba vacancy", "charge": 0}, "method": {"name": "r²SCAN supercell, relaxed in a fixed cell", "program": "dft", "known_error": "In 25 pure metals the vacancy's energy was 0.3 eV from the measured one on average and up to 1.1 eV off; no alloy or metallic compound was checked, and of magnetic compounds only two oxides, whose O vacancies were 0.3 and 0.9 eV too high."}, "notes": ["It is in a ferromagnetic supercell of 147 atoms that repeats every 12.7 Å.", "In the compound the chemical potential of Ba is at most its element's, and wherever it is lower, the vacancy costs less by as much.", "The remaining notes are on the crystal's structure and ground state.", "Without a U, r²SCAN can turn an insulating oxide or halide with moments into a metal.", "r²SCAN can give a metal moments that are too large, or that the real one lacks, and can choose the wrong order."], "caution": "Some of these results are doubtful; see the notes after them.", "values": {"formation_energy_with_its_atom_put_in_its_element_eV": 4.63, "the_same_with_no_atom_moved_eV": 5.74, "element_as": "bcc Ba (space group Im-3m)", "change_of_net_moment_muB": null}, "structure": {"cell": {"a": 7.804, "c": 35.6}, "sites": [["Ba", "6c", 0, 0, 0.3617], ["Nb", "3a", 0, 0, 0], ["Nb", "6c", 0, 0, 0.1393], ["Nb", "18f", 0.0233, 0.2167, 0.533], ["Nb", "18f", 0.0685, 0.4786, 0.4003], ["O", "6c", 0, 0, 0.238], ["O", "18f", 0.014, 0.2175, 0.0321], ["O", "18f", 0.031, 0.2328, 0.4316], ["O", "18f", 0.0577, 0.2344, 0.2934], ["O", "18f", 0.0622, 0.2353, 0.8959], ["O", "18f", 0.0705, 0.2396, 0.1668]], "relaxed_in": "r²SCAN", "starting_structure": "a calculated one from the Materials Project"}, "ground_state": {"method": "r²SCAN", "program": "dft", "energy_above_hull_meV_per_atom": 0, "magnetic_order": "ferromagnetic"}, "notes_on_the_results": {"notes": ["Relaxing moves the nearest atoms: 12 O by 0.09 Å outwards on average.", "It changes the crystal's net moment by −1.82 μB. The supercell loses most of its net moment, so a lone defect's effect on the moment may be very different.", "A learned potential (PET-OMat) gave DFT its first guess, and found no other low minimum by pushing the atoms around this vacancy.", "The remaining notes are on the crystal's structure and ground state.", "The ground state's Fermi level lies less than 0.1 eV above a gap of about 1.1 eV, with 1 electron between them for every 49 atoms."]}, "run_times": {"this_property": ["Choice of a supercell: 1 s on 16 vCPUs (AMD EPYC).", "The learned potential PET-OMat, relaxations of a supercell with a vacancy (146 atoms, 1 defect position): 2.4 min on 16 vCPUs (Intel Xeon).", "r²SCAN relaxation in a fixed cell, 4 runs (8 k-points, spin-polarised): from 6.6 min (146 atoms, 8 steps) to 13 min (146 atoms, 16 steps) on 16 vCPUs (AMD EPYC), summing to 41 min.", "r²SCAN single point, 3 runs: from 45 s (49 atoms, 24 k-points, spin-polarised) to 5.7 min (49 atoms, 300 k-points, spin-polarised) on 16 vCPUs (AMD EPYC), summing to 7.9 min.", "r²SCAN single point (146 atoms, 100 k-points): 8.9 min on 32 vCPUs (AMD EPYC).", "Together these used 19 vCPU-hours.", "Its runs, timed or not, include those on the perfect crystal, but not any shared ones behind its element's energy."]}}